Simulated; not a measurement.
{"formula": "TiV2Co9", "space_group": "P4/mmm", "property": "optical response and colour of a metal", "method": {"name": "r²SCAN", "program": "dft", "known_error": "In our tests on 21 metals, its reflectance near 633 nm missed the measured one by 4 percentage points in the median, but by 19 to 28 in copper, TiN and AuAl₂, and in an earlier test by 38 in VN."}, "notes": ["The spectrum is that of independent particles, without local fields or spin–orbit coupling. The free electrons' damping isn't calculated, but taken as 0.1 eV. The transitions between bands are smeared by 0.1 eV, and their lifetimes, which would smooth peaks and dips, are left out.", "A reflectance is a flat surface's at normal incidence, and the colour is that of its mirror reflection in daylight. They and ε are means over polarisations. The film is free-standing and has that mean ε, and the sunlight is AM1.5G. The sphere is far smaller than the wavelength, and a value for a range is a mean over photon energy. The dip is the lowest clear local minimum from 390 to 750 nm, and its place is only rough.", "These are the figures of the magnetic order that is given, and can change much with that order. The plasma energy and colour can be far off if the moments are false.", "The lowest plasmon is taken as the first energy at which ε₁ rises through zero with an ε₂ under 2, or under 5 if that zero is sharp. The strongest peak of energy loss can lie far higher. Over 8 eV ε₁ often grazes zero, so the plasmon can be many eV wide, and another zero could have counted. Its energy hasn't been tested against measurement.", "The remaining notes are on the crystal's structure and ground state.", "r²SCAN puts the magnetic metals Cr, Fe and Co too low in energy beside many of their compounds, so one that has been made can seem unstable, most of all where that element is among its competing phases.", "r²SCAN can give a metal moments that are too large, or that the real one lacks, and can choose the wrong order."], "values": {"unscreened_plasma_energy_of_free_electrons_eV": 3.92, "least_unscreened_plasma_energy_over_polarisations_eV": 3.49, "polarisation_of_plasmon_and_onset": "across c", "lowest_plasmon_eV": 12.03, "interband_onset_eV": null, "reflectance_percent": {"450 nm": 63, "550 nm": 66, "633 nm": 66, "650 nm": 65}, "permittivity_at_633_nm": {"ε1": 3.3, "ε2": 48}, "dip_in_reflectance": {"wavelength_nm": 480, "reflectance_percent": 62}, "interband_ε2": {"0.5 eV": 39, "0.75 eV": 35, "1 eV": 37, "1.25 eV": 45, "1.5 eV": 44, "2 eV": 47, "3 eV": 32, "5 eV": 6.4}, "colour_CIELAB": {"L*": 85, "a*": 0, "b*": 2, "C*": 2}, "sunlight_absorbed_by_an_opaque_piece_percent": 36, "daylight_through_a_10_nm_film_percent": 10, "width_of_hyperbolic_range_eV": 0.0, "absorption_of_a_small_sphere_in_water_um2_per_um3": {"400 to 700 nm": 7.4, "700 to 1350 nm": 2.6}, "mean_interband_ε2_from_800_to_2500_nm": 40}, "structure": {"cell": {"a": 3.539, "c": 10.618}, "sites": [["Ti", "1a", 0, 0, 0], ["V", "2g", 0, 0, 0.3329], ["Co", "1c", 0.5, 0.5, 0], ["Co", "2e", 0, 0.5, 0.5], ["Co", "2h", 0.5, 0.5, 0.3361], ["Co", "4i", 0, 0.5, 0.1739]], "relaxed_in": "r²SCAN", "starting_structure": "a calculated one from the Alexandria database"}, "ground_state": {"method": "r²SCAN", "program": "dft", "energy_above_hull_meV_per_atom": 39, "magnetic_order": "ferrimagnetic"}, "notes_on_the_results": {"notes": ["The free electrons' plasma energy is 3.92 eV (4.1 across c and 3.5 along c). The plasmon is given for light polarised across c, where the crystal conducts best. That polarisation's ε₁ first rises through zero at 0.66 eV, but with an ε₂ of 42 that is too damped to count as a plasmon. The lowest zero that is sharp, or has little loss, is the plasmon at 12.03 eV.", "Up to 8 eV, the mean ε₂ of the transitions between bands has a local peak of 49 at 1.8 eV. For light polarised across c, the ε₂ of the transitions between bands is already over 1 at 0.3 eV, the lowest energy that is looked at, so no onset is given. A clear window, in which it stays under 1 just above the plasmon, is looked for only where the plasmon lies under 5 eV.", "At 633 nm, depending on the polarisation, it reflects 66% across c and 64% along c, a contrast of 2 points.", "The absorption of a small sphere of it in water has no strong, clear peak between 0.5 and 5 eV, but rises to 65 μm² per μm³ by 5 eV. The sphere's plasmon needs ε₁ near −3.5 and a small ε₂.", "From 2.01 eV to 2.07 eV, ε₁ is negative for one polarisation and positive for another. But to count as hyperbolic it has to be larger in size than ε₂ in both, and no such range is 0.05 eV wide. Within that stretch it comes nearest at 2.04 eV, where ε is −2.1 + 47i across c and 2.1 + 46i along c."]}, "run_times": {"this_property": ["r²SCAN single point with independent-particle optics (12 atoms, 726 k-points, 363-point k-mesh for the optics, 204 bands, k·p interpolation between the k-points, spin-polarised): 86 s on 16 vCPUs (AMD EPYC)."]}}